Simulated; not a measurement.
{"formula": "Au3In2", "space_group": "P-3m1", "property": "plasma frequency and Fermi velocity", "method": {"name": "r²SCAN", "program": "The DFT code and BoltzTraP2 26.3.1", "known_error": "In our tests on 28 metals, its plasma frequencies missed the measured ones by 13% in the median and were mostly too high, most of all in the magnets Fe and FeSn, at 1.7 and 2.6 times the measured."}, "notes": ["BoltzTraP2 interpolated the bands from 1588 irreducible k-points. The sums over the Fermi surface are at 300 K, without spin–orbit coupling. The plasma frequency is Drude's, unscreened. All electrons are taken to have one mean free path λ, which isn't calculated. Correlations that make electrons heavier are left out.", "The remaining notes are on the crystal's structure and ground state.", "A crystal with this formula and space group has been made, but this one began from another, predicted structure, and needn't have the same arrangement of atoms."], "caution": "The crystal's structure or ground state is in some doubt; see the notes after the results.", "values": {"plasma_frequency_eV": 6.88, "rms_fermi_velocity_1e5_m_per_s": 12.1, "resistivity_times_mean_free_path_1e-16_ohm_m2": 12.8, "lowest_plasma_frequency_eV": 6.25, "highest_plasma_frequency_eV": 7.17, "resistivity_times_mean_free_path_along_best_axis_1e-16_ohm_m2": 11.8, "resistivity_times_mean_free_path_along_worst_axis_1e-16_ohm_m2": 15.2}, "structure": {"cell": {"a": 4.62, "c": 5.735}, "sites": [["Au", "1a", 0, 0, 0], ["Au", "2d", "1/3", "2/3", 0.194], ["In", "2d", "1/3", "2/3", 0.6787]], "relaxed_in": "r²SCAN", "starting_structure": "a calculated one from the Materials Project"}, "ground_state": {"method": "r²SCAN", "program": "dft", "energy_above_hull_meV_per_atom": 7, "magnetic_order": "none"}, "notes_on_the_results": {"notes": ["The plasma frequency is 7.17 eV in the ab plane and 6.25 along c, with a root mean square of 6.88. On their own k-mesh, these sums have 0.26 states per eV and atom at the Fermi level.", "The resistivity times λ is 11.8 × 10⁻¹⁶ Ω m² in the ab plane and 15.2 along c, with a harmonic mean of 12.8.", "The remaining notes are on the crystal's structure and ground state.", "The crystal's relaxation moved far from the starting structure."]}, "run_times": {"this_property": ["r²SCAN single point with band energies, 5 runs (5 atoms, 525 k-points): from 11 s (bands at 94 k-points) to 30 s (bands at 320 k-points) on 4 vCPUs (AMD EPYC), summing to 93 s.", "r²SCAN single point with band energies, 2 runs (5 atoms, 525 k-points): 10 s (bands at 606 k-points) and 17 s (bands at 1,588 k-points) on 16 vCPUs (AMD EPYC).", "BoltzTraP2, band interpolation and Boltzmann transport, 4 runs (5 atoms, 4 bands): from 9 s (94 irreducible k-points) to 21 s (1,588 irreducible k-points) on 4 vCPUs, summing to 49 s.", "Together these used 17 vCPU-minutes."]}}